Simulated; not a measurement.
{"material": "amorphous B₀.₅Hf₀.₅O₁.₀₇N₀.₄₆ on GaN", "family": "amorphous insulators on GaN and silicon carbide", "design": {"channel": "GaN", "host": "Hf", "guest": "B", "share": 0.5, "nitrogen": 0.3}, "what": "one periodic stack of amorphous B₀.₅Hf₀.₅O₁.₀₇N₀.₄₆ and GaN(0001), with two interfaces", "formula": "Ga120Hf24B24H18N144O57", "method": "Quenched from the melt with the learned potential PET-MAD, and partly relaxed in r²SCAN with the channel's inner planes held. The barriers use this stack's line-up, HSE06 edges for the channel, and dielectric-dependent PBE0 edges for the vibrating glass. The channel is two mirrored halves, whose backs are capped with hydrogen and face each other across a gap.", "check_against_measurements": {"summary": "Barriers for holes were compared with 18 photoemission values from three groups, mostly of simple oxides on GaN. A change of insulator within one group's values was 0.63 eV off, against 1.03 eV for predicting no change, but among the metal oxides alone it was hardly better than predicting no change. Barriers for electrons failed the same check (1.6 eV off, no better than no change), and oxynitrides, the interface's own dipole and the other properties are unchecked.", "properties": {"barrier for holes": {"bar": "missed, with an error in a change of 0.63 eV, where 0.5 was allowed and predicting no change gives 1.03", "least_change_taken_as_resolved": "0.65 eV"}}, "failed": {"barrier for electrons": "an error in a change of 1.63 eV, against a bar of 0.50 and 1.60 for predicting no change"}}, "known_limit": "Against 12 measured cases on GaN and SiC, ten of this method's conduction edges were within about 0.8 eV, as often high as low. MgO's was about 3 eV too low, and that of an oxide of Al and Ti 1.5 eV too high. So a change in the barrier for electrons between insulators was no better than predicting none.", "caveats": ["By our own rule, a cell is partly crystallised if its cations' strongest Bragg peak is over half a perfect crystal's. Glassy ones have 0.15 to 0.4 of it, and some lie between.", "The hybrid's gaps of these glasses can miss those of real films by about 2 eV either way. Silica's is 9.9 eV against a measured 8.9 (Afanas'ev and Stesmans, 2000), and MgO's barriers on GaN are 2.3 eV for holes and 0.1 for electrons, against a measured 1.2 and 2.8 (Supardan and colleagues, 2019)."], "against_photoemission": "This very pair wasn't compared. In the check's HfO₂ on GaN, the barrier for holes is 0.31 eV above the median of 2 series of measurements (whose values span 1.3 eV). Nitrogen moves the valence edge, and this design may miss by another amount.", "quench_ps": 13.8, "partly_crystallised": false, "strongest_bragg_peak_of_the_cations": 0.195, "barriers_ev": {"electrons": 1.805, "holes": 0.388}, "r2scan_gap_at_one_k_point_ev": 1.731, "largest_force_left_ev_angstrom": 0.071, "structure_from_learned_potential": {"lattice_angstrom": [[9.567, 5.524, 0.0], [-9.567, 5.524, 0.0], [0.0, 0.0, 45.149]], "sites_fractional": [["Ga", 0.9886, 0.487, 0.6235], ["Ga", 0.1631, 0.8235, 0.6187], ["Ga", 0.0008, 0.9914, 0.6236], ["Ga", 0.1661, 0.3354, 0.6222], ["Ga", 0.3353, 0.6666, 0.623], ["Ga", 0.3336, 0.1669, 0.6193], ["Ga", 0.5029, 0.5021, 0.6236], ["Ga", 0.6665, 0.8288, 0.62], ["Ga", 0.5032, 0.9983, 0.619], ["Ga", 0.6655, 0.333, 0.6179], ["Ga", 0.8309, 0.6629, 0.6204], ["Ga", 0.8375, 0.1576, 0.6214], ["N", 0.1619, 0.6539, 0.6085], ["N", 0.332, 0.9961, 0.6071], ["N", 0.1647, 0.1662, 0.6088], ["N", 0.3351, 0.4992, 0.6084], ["N", 0.4996, 0.8304, 0.6066], ["N", 0.499, 0.3346, 0.6066], ["N", 0.6657, 0.6623, 0.6067], ["N", 0.8357, 0.9915, 0.6068], ["N", 0.6711, 0.1655, 0.6076], ["N", 0.8329, 0.4993, 0.6063], ["N", 0.9989, 0.8268, 0.6064], ["N", 0.9992, 0.3288, 0.607], ["Ga", 0.166, 0.6635, 0.5645], ["Ga", 0.333, 0.9995, 0.5634], ["Ga", 0.1653, 0.1667, 0.5645], ["Ga", 0.3338, 0.4999, 0.5647], ["Ga", 0.4996, 0.832, 0.5635], ["Ga", 0.4998, 0.3346, 0.5635], ["Ga", 0.6663, 0.6656, 0.5637], ["Ga", 0.8341, 0.9988, 0.5639], ["Ga", 0.6681, 0.1665, 0.5636], ["Ga", 0.8347, 0.501, 0.5634], ["Ga", 0.9993, 0.833, 0.5636], ["Ga", 0.0002, 0.3332, 0.5641], ["N", 0.0, 0.5, 0.5497], ["N", 0.1667, 0.8333, 0.5497], ["N", 0.0, 0.0, 0.5497], ["N", 0.1667, 0.3333, 0.5497], ["N", 0.3333, 0.6667, 0.5497], ["N", 0.3333, 0.1667, 0.5497], ["N", 0.5, 0.5, 0.5497], ["N", 0.6667, 0.8333, 0.5497], ["N", 0.5, 0.0, 0.5497], ["N", 0.6667, 0.3333, 0.5497], ["N", 0.8333, 0.6667, 0.5497], ["N", 0.8333, 0.1667, 0.5497], ["Ga", 0.0, 0.5, 0.5064], ["Ga", 0.1667, 0.8333, 0.5064], ["Ga", 0.0, 0.0, 0.5064], ["Ga", 0.1667, 0.3333, 0.5064], ["Ga", 0.3333, 0.6667, 0.5064], ["Ga", 0.3333, 0.1667, 0.5064], ["Ga", 0.5, 0.5, 0.5064], ["Ga", 0.6667, 0.8333, 0.5064], ["Ga", 0.5, 0.0, 0.5064], ["Ga", 0.6667, 0.3333, 0.5064], ["Ga", 0.8333, 0.6667, 0.5064], ["Ga", 0.8333, 0.1667, 0.5064], ["N", 0.1667, 0.6667, 0.4922], ["N", 0.3333, 1.0, 0.4922], ["N", 0.1667, 0.1667, 0.4922], ["N", 0.3333, 0.5, 0.4922], ["N", 0.5, 0.8333, 0.4922], ["N", 0.5, 0.3333, 0.4922], ["N", 0.6667, 0.6667, 0.4922], ["N", 0.8333, 1.0, 0.4922], ["N", 0.6667, 0.1667, 0.4922], ["N", 0.8333, 0.5, 0.4922], ["N", 0.0, 0.8333, 0.4922], ["N", 1.0, 0.3333, 0.4922], ["Ga", 0.1667, 0.6667, 0.4489], ["Ga", 0.3333, 1.0, 0.4489], ["Ga", 0.1667, 0.1667, 0.4489], ["Ga", 0.3333, 0.5, 0.4489], ["Ga", 0.5, 0.8333, 0.4489], ["Ga", 0.5, 0.3333, 0.4489], ["Ga", 0.6667, 0.6667, 0.4489], ["Ga", 0.8333, 1.0, 0.4489], ["Ga", 0.6667, 0.1667, 0.4489], ["Ga", 0.8333, 0.5, 0.4489], ["Ga", 0.0, 0.8333, 0.4489], ["Ga", 1.0, 0.3333, 0.4489], ["N", 0.0, 0.5, 0.4347], ["N", 0.1667, 0.8333, 0.4347], ["N", 0.0, 0.0, 0.4347], ["N", 0.1667, 0.3333, 0.4347], ["N", 0.3333, 0.6667, 0.4347], ["N", 0.3333, 0.1667, 0.4347], ["N", 0.5, 0.5, 0.4347], ["N", 0.6667, 0.8333, 0.4347], ["N", 0.5, 0.0, 0.4347], ["N", 0.6667, 0.3333, 0.4347], ["N", 0.8333, 0.6667, 0.4347], ["N", 0.8333, 0.1667, 0.4347], ["Ga", 0.0, 0.5, 0.3913], ["Ga", 0.1667, 0.8333, 0.3913], ["Ga", 0.0, 0.0, 0.3913], ["Ga", 0.1667, 0.3333, 0.3913], ["Ga", 0.3333, 0.6667, 0.3913], ["Ga", 0.3333, 0.1667, 0.3913], ["Ga", 0.5, 0.5, 0.3913], ["Ga", 0.6667, 0.8333, 0.3913], ["Ga", 0.5, 0.0, 0.3913], ["Ga", 0.6667, 0.3333, 0.3913], ["Ga", 0.8333, 0.6667, 0.3913], ["Ga", 0.8333, 0.1667, 0.3913], ["N", 0.1667, 0.6667, 0.3772], ["N", 0.3333, 1.0, 0.3772], ["N", 0.1667, 0.1667, 0.3772], ["N", 0.3333, 0.5, 0.3772], ["N", 0.5, 0.8333, 0.3772], ["N", 0.5, 0.3333, 0.3772], ["N", 0.6667, 0.6667, 0.3772], ["N", 0.8333, 1.0, 0.3772], ["N", 0.6667, 0.1667, 0.3772], ["N", 0.8333, 0.5, 0.3772], ["N", 0.0, 0.8333, 0.3772], ["N", 1.0, 0.3333, 0.3772], ["H", 0.3333, 1.0, 0.3546], ["H", 0.1667, 0.1667, 0.3546], ["H", 0.3333, 0.5, 0.3546], ["H", 0.5, 0.8333, 0.3546], ["H", 0.6667, 0.6667, 0.3546], ["H", 0.6667, 0.1667, 0.3546], ["H", 0.8333, 0.5, 0.3546], ["H", 0.0, 0.8333, 0.3546], ["H", 1.0, 0.3333, 0.3546], ["Ga", 0.0174, 0.504, 0.0], ["Ga", 0.1658, 0.8303, 0.998], ["Ga", 0.0019, 0.0023, 0.0], ["Ga", 0.1572, 0.3366, 0.9971], ["Ga", 0.3132, 0.6505, 0.9986], ["Ga", 0.3329, 0.1664, 0.0074], ["Ga", 0.4974, 0.5, 0.9982], ["Ga", 0.664, 0.8279, 0.0016], ["Ga", 0.4951, 0.9905, 0.0002], ["Ga", 0.6714, 0.3321, 0.0005], ["Ga", 0.8355, 0.6664, 0.0025], ["Ga", 0.8282, 0.1638, 0.0011], ["N", 0.1686, 0.6759, 0.0167], ["N", 0.3303, 0.9977, 0.0137], ["N", 0.1671, 0.1682, 0.0146], ["N", 0.3322, 0.4932, 0.0132], ["N", 0.4923, 0.82, 0.0135], ["N", 0.5027, 0.3356, 0.0128], ["N", 0.664, 0.6615, 0.014], ["N", 0.833, 0.9968, 0.0142], ["N", 0.6584, 0.1609, 0.0147], ["N", 0.8417, 0.4999, 0.0132], ["N", 0.002, 0.8356, 0.0137], ["N", 0.9919, 0.3266, 0.0152], ["Ga", 0.1673, 0.6681, 0.0585], ["Ga", 0.3325, 0.9974, 0.0579], ["Ga", 0.165, 0.1673, 0.058], ["Ga", 0.333, 0.499, 0.0568], ["Ga", 0.4981, 0.8305, 0.0571], ["Ga", 0.502, 0.3357, 0.0579], ["Ga", 0.6658, 0.666, 0.0578], ["Ga", 0.8338, 1.0, 0.0577], ["Ga", 0.6656, 0.1657, 0.0577], ["Ga", 0.8358, 0.5001, 0.0573], ["Ga", 0.0016, 0.8344, 0.0573], ["Ga", 0.9993, 0.3326, 0.0577], ["N", 0.0, 0.5, 0.0717], ["N", 0.1667, 0.8333, 0.0717], ["N", 0.0, 0.0, 0.0717], ["N", 0.1667, 0.3333, 0.0717], ["N", 0.3333, 0.6667, 0.0717], ["N", 0.3333, 0.1667, 0.0717], ["N", 0.5, 0.5, 0.0717], ["N", 0.6667, 0.8333, 0.0717], ["N", 0.5, 0.0, 0.0717], ["N", 0.6667, 0.3333, 0.0717], ["N", 0.8333, 0.6667, 0.0717], ["N", 0.8333, 0.1667, 0.0717], ["Ga", 0.0, 0.5, 0.115], ["Ga", 0.1667, 0.8333, 0.115], ["Ga", 0.0, 0.0, 0.115], ["Ga", 0.1667, 0.3333, 0.115], ["Ga", 0.3333, 0.6667, 0.115], ["Ga", 0.3333, 0.1667, 0.115], ["Ga", 0.5, 0.5, 0.115], ["Ga", 0.6667, 0.8333, 0.115], ["Ga", 0.5, 0.0, 0.115], ["Ga", 0.6667, 0.3333, 0.115], ["Ga", 0.8333, 0.6667, 0.115], ["Ga", 0.8333, 0.1667, 0.115], ["N", 0.1667, 0.6667, 0.1292], ["N", 0.3333, 1.0, 0.1292], ["N", 0.1667, 0.1667, 0.1292], ["N", 0.3333, 0.5, 0.1292], ["N", 0.5, 0.8333, 0.1292], ["N", 0.5, 0.3333, 0.1292], ["N", 0.6667, 0.6667, 0.1292], ["N", 0.8333, 1.0, 0.1292], ["N", 0.6667, 0.1667, 0.1292], ["N", 0.8333, 0.5, 0.1292], ["N", 0.0, 0.8333, 0.1292], ["N", 1.0, 0.3333, 0.1292], ["Ga", 0.1667, 0.6667, 0.1726], ["Ga", 0.3333, 1.0, 0.1726], ["Ga", 0.1667, 0.1667, 0.1726], ["Ga", 0.3333, 0.5, 0.1726], ["Ga", 0.5, 0.8333, 0.1726], ["Ga", 0.5, 0.3333, 0.1726], ["Ga", 0.6667, 0.6667, 0.1726], ["Ga", 0.8333, 1.0, 0.1726], ["Ga", 0.6667, 0.1667, 0.1726], ["Ga", 0.8333, 0.5, 0.1726], ["Ga", 0.0, 0.8333, 0.1726], ["Ga", 1.0, 0.3333, 0.1726], ["N", 0.0, 0.5, 0.1868], ["N", 0.1667, 0.8333, 0.1868], ["N", 0.0, 0.0, 0.1868], ["N", 0.1667, 0.3333, 0.1868], ["N", 0.3333, 0.6667, 0.1868], ["N", 0.3333, 0.1667, 0.1868], ["N", 0.5, 0.5, 0.1868], ["N", 0.6667, 0.8333, 0.1868], ["N", 0.5, 0.0, 0.1868], ["N", 0.6667, 0.3333, 0.1868], ["N", 0.8333, 0.6667, 0.1868], ["N", 0.8333, 0.1667, 0.1868], ["Ga", 0.0, 0.5, 0.2301], ["Ga", 0.1667, 0.8333, 0.2301], ["Ga", 0.0, 0.0, 0.2301], ["Ga", 0.1667, 0.3333, 0.2301], ["Ga", 0.3333, 0.6667, 0.2301], ["Ga", 0.3333, 0.1667, 0.2301], ["Ga", 0.5, 0.5, 0.2301], ["Ga", 0.6667, 0.8333, 0.2301], ["Ga", 0.5, 0.0, 0.2301], ["Ga", 0.6667, 0.3333, 0.2301], ["Ga", 0.8333, 0.6667, 0.2301], ["Ga", 0.8333, 0.1667, 0.2301], ["N", 0.1667, 0.6667, 0.2443], ["N", 0.3333, 1.0, 0.2443], ["N", 0.1667, 0.1667, 0.2443], ["N", 0.3333, 0.5, 0.2443], ["N", 0.5, 0.8333, 0.2443], ["N", 0.5, 0.3333, 0.2443], ["N", 0.6667, 0.6667, 0.2443], ["N", 0.8333, 1.0, 0.2443], ["N", 0.6667, 0.1667, 0.2443], ["N", 0.8333, 0.5, 0.2443], ["N", 0.0, 0.8333, 0.2443], ["N", 1.0, 0.3333, 0.2443], ["H", 0.3333, 1.0, 0.2669], ["H", 0.1667, 0.1667, 0.2669], ["H", 0.3333, 0.5, 0.2669], ["H", 0.5, 0.8333, 0.2669], ["H", 0.6667, 0.6667, 0.2669], ["H", 0.6667, 0.1667, 0.2669], ["H", 0.8333, 0.5, 0.2669], ["H", 0.0, 0.8333, 0.2669], ["H", 1.0, 0.3333, 0.2669], ["N", 0.3071, 0.522, 0.8004], ["O", 0.093, 0.2346, 0.9625], ["O", 0.0588, 0.9103, 0.8965], ["Hf", 0.7628, 0.5374, 0.8706], ["Hf", 0.4378, 0.5711, 0.9168], ["B", 0.0532, 0.5572, 0.8441], ["B", 0.6792, 0.0528, 0.8904], ["O", 0.6853, 0.3546, 0.9597], ["N", 0.8289, 0.0505, 0.7579], ["O", 0.6973, 0.2742, 0.743], ["Hf", 0.4001, 0.6546, 0.763], ["B", 0.5165, 0.2798, 0.8393], ["O", 0.882, 0.7907, 0.7135], ["B", 0.7953, 0.3545, 0.8458], ["N", 0.5135, 0.5105, 0.6663], ["O", 0.1713, 0.8097, 0.6603], ["O", 0.2908, 0.9101, 0.877], ["Hf", 0.3403, 0.947, 0.7442], ["B", 0.7831, 0.5318, 0.7222], ["N", 0.648, 0.4923, 0.7188], ["O", 0.7755, 0.6196, 0.8235], ["O", 0.7073, 0.3887, 0.905], ["N", 0.0992, 0.4935, 0.7759], ["N", 0.8183, 0.1596, 0.8958], ["N", 0.6575, 0.339, 0.8469], ["Hf", 0.8954, 0.4244, 0.7594], ["O", 0.4489, 0.9343, 0.9622], ["O", 0.1258, 0.1139, 0.8316], ["O", 0.8269, 0.6788, 0.9614], ["O", 0.3373, 0.3275, 0.7058], ["O", 0.1669, 0.9158, 0.7134], ["O", 0.1608, 0.1668, 0.9188], ["B", 0.7488, 0.0028, 0.731], ["O", 0.6125, 0.9855, 0.8207], ["B", 0.3864, 0.384, 0.861], ["B", 0.7804, 0.3464, 0.6724], ["N", 0.1682, 0.9249, 0.7707], ["O", 0.0247, 0.9962, 0.9569], ["Hf", 0.5412, 0.8693, 0.6905], ["Hf", 0.3478, 0.5152, 0.6878], ["N", 0.9097, 0.4931, 0.8544], ["N", 0.2618, 0.4878, 0.7346], ["B", 0.9391, 0.1885, 0.8798], ["Hf", 0.2397, 0.0756, 0.8922], ["O", 0.9408, 0.0924, 0.8608], ["B", 0.0418, 0.0431, 0.6852], ["N", 0.3216, 0.4181, 0.8838], ["O", 0.5099, 0.5141, 0.955], ["O", 0.8678, 0.646, 0.9081], ["B", 0.1877, 0.3818, 0.8954], ["Hf", 0.3306, 0.9897, 0.6797], ["B", 0.7276, 0.9927, 0.9566], ["O", 0.9749, 0.41, 0.9344], ["N", 0.9236, 0.4246, 0.6634], ["O", 0.5868, 0.0659, 0.9095], ["O", 0.1632, 0.3732, 0.6648], ["Hf", 0.397, 0.9099, 0.9217], ["N", 0.9183, 0.5694, 0.7241], ["N", 0.7757, 0.1275, 0.9601], ["O", 0.6532, 0.8111, 0.6609], ["Hf", 0.0105, 0.9328, 0.7453], ["Hf", 0.6372, 0.026, 0.7778], ["O", 0.748, 0.2462, 0.6944], ["O", 0.3436, 0.2445, 0.7625], ["B", 0.1253, 0.4494, 0.7467], ["N", 0.4835, 0.1503, 0.7142], ["O", 0.4473, 0.4647, 0.8362], ["O", 0.2434, 0.9367, 0.8261], ["Hf", 0.2378, 0.0986, 0.7984], ["O", 0.6885, 0.828, 0.8354], ["B", 0.0963, 0.1372, 0.9454], ["Hf", 0.6906, 0.5175, 0.9356], ["Hf", 0.9987, 0.8131, 0.9343], ["B", 0.2274, 0.8475, 0.851], ["O", 0.8302, 0.2529, 0.8402], ["O", 0.8666, 0.1299, 0.6603], ["O", 0.4976, 0.9867, 0.6606], ["N", 0.3264, 0.7884, 0.7707], ["O", 0.5267, 0.5587, 0.7883], ["O", 0.8695, 0.8138, 0.7753], ["Hf", 0.972, 0.2897, 0.6859], ["Hf", 0.6899, 0.6968, 0.6916], ["O", 0.4231, 0.738, 0.9154], ["Hf", 0.5056, 0.3341, 0.6885], ["O", 0.4126, 0.2698, 0.8625], ["O", 0.3667, 0.169, 0.6601], ["O", 0.6861, 0.8621, 0.9586], ["N", 0.0314, 0.9599, 0.6633], ["B", 0.111, 0.4628, 0.9428], ["N", 0.002, 0.3463, 0.7319], ["N", 0.1596, 0.5211, 0.9712], ["O", 0.2084, 0.4576, 0.9225], ["O", 0.8283, 0.6661, 0.6628], ["O", 0.9499, 0.6077, 0.7915], ["O", 0.0945, 0.4716, 0.8295], ["O", 0.0614, 0.3135, 0.8832], ["O", 0.595, 0.8155, 0.7748], ["B", 0.8158, 0.5612, 0.8011], ["O", 0.1429, 0.8002, 0.9566], ["O", 0.3645, 0.6781, 0.664], ["O", 0.4851, 0.0867, 0.7741], ["N", 0.629, 0.0308, 0.7268], ["O", 0.3605, 0.8518, 0.7077], ["O", 0.6671, 0.3491, 0.6598], ["O", 0.6277, 0.943, 0.8715], ["B", 0.4206, 0.5091, 0.8099], ["O", 0.4556, 0.2401, 0.8118], ["Hf", 0.7776, 0.272, 0.9276], ["B", 0.8531, 0.2127, 0.8136], ["B", 0.945, 0.1039, 0.7781], ["Hf", 0.1587, 0.7614, 0.7963], ["O", 0.7221, 0.4508, 0.7837], ["B", 0.6452, 0.921, 0.8423], ["Hf", 0.1948, 0.2673, 0.738], ["O", 0.6061, 0.5685, 0.8989], ["O", 0.7933, 0.2384, 0.7893], ["Hf", 0.5439, 0.2884, 0.7656], ["O", 0.5053, 0.6816, 0.7135], ["O", 0.3328, 0.0548, 0.9248], ["N", 0.1484, 0.7051, 0.8419], ["O", 0.7363, 0.9067, 0.7106], ["B", 0.0045, 0.1183, 0.8338], ["B", 0.1665, 0.4924, 0.8034], ["N", 0.0547, 0.112, 0.7104], ["Hf", 0.7036, 0.7419, 0.7991], ["B", 0.6354, 0.1708, 0.7188], ["N", 0.9321, 0.1421, 0.809], ["N", 0.0795, 0.116, 0.7716], ["Hf", 0.0027, 0.7429, 0.6883]]}, "structure_after_r2scan": {"lattice_angstrom": [[9.567, 5.524, 0.0], [-9.567, 5.524, 0.0], [0.0, 0.0, 45.149]], "sites_fractional": [["Ga", 0.9897, 0.4901, 0.6236], ["Ga", 0.1639, 0.8265, 0.6192], ["Ga", 0.003, 0.9955, 0.6239], ["Ga", 0.1666, 0.3385, 0.6225], ["Ga", 0.3356, 0.6692, 0.623], ["Ga", 0.3345, 0.17, 0.6196], ["Ga", 0.5038, 0.5051, 0.6239], ["Ga", 0.6669, 0.8316, 0.6205], ["Ga", 0.5034, 0.0005, 0.6194], ["Ga", 0.6666, 0.3362, 0.6184], ["Ga", 0.8322, 0.6665, 0.6207], ["Ga", 0.8378, 0.1598, 0.6216], ["N", 0.1628, 0.6571, 0.6084], ["N", 0.3328, 0.9988, 0.6072], ["N", 0.1662, 0.1699, 0.6086], ["N", 0.3355, 0.5018, 0.6083], ["N", 0.5005, 0.8331, 0.6066], ["N", 0.5003, 0.3372, 0.6066], ["N", 0.667, 0.6658, 0.6069], ["N", 0.8366, 0.994, 0.607], ["N", 0.6715, 0.1682, 0.6077], ["N", 0.8336, 0.5022, 0.6063], ["N", 0.0001, 0.8302, 0.6065], ["N", 0.9996, 0.3311, 0.6071], ["Ga", 0.1659, 0.6639, 0.5647], ["Ga", 0.3331, 0.9998, 0.5637], ["Ga", 0.1655, 0.1673, 0.5647], ["Ga", 0.3338, 0.5001, 0.5649], ["Ga", 0.4998, 0.8324, 0.5638], ["Ga", 0.5, 0.3349, 0.5637], ["Ga", 0.6665, 0.6661, 0.564], ["Ga", 0.8342, 0.999, 0.5642], ["Ga", 0.6682, 0.1669, 0.564], ["Ga", 0.8347, 0.5015, 0.5636], ["Ga", 0.9994, 0.8332, 0.5638], ["Ga", 0.0003, 0.3335, 0.5643], ["N", 0.0, 0.5, 0.5497], ["N", 0.1667, 0.8333, 0.5497], ["N", 0.0, 0.0, 0.5497], ["N", 0.1667, 0.3333, 0.5497], ["N", 0.3333, 0.6667, 0.5497], ["N", 0.3333, 0.1667, 0.5497], ["N", 0.5, 0.5, 0.5497], ["N", 0.6667, 0.8333, 0.5497], ["N", 0.5, 0.0, 0.5497], ["N", 0.6667, 0.3333, 0.5497], ["N", 0.8333, 0.6667, 0.5497], ["N", 0.8333, 0.1667, 0.5497], ["Ga", 0.0, 0.5, 0.5064], ["Ga", 0.1667, 0.8333, 0.5064], ["Ga", 0.0, 0.0, 0.5064], ["Ga", 0.1667, 0.3333, 0.5064], ["Ga", 0.3333, 0.6667, 0.5064], ["Ga", 0.3333, 0.1667, 0.5064], ["Ga", 0.5, 0.5, 0.5064], ["Ga", 0.6667, 0.8333, 0.5064], ["Ga", 0.5, 0.0, 0.5064], ["Ga", 0.6667, 0.3333, 0.5064], ["Ga", 0.8333, 0.6667, 0.5064], ["Ga", 0.8333, 0.1667, 0.5064], ["N", 0.1667, 0.6667, 0.4922], ["N", 0.3333, 1.0, 0.4922], ["N", 0.1667, 0.1667, 0.4922], ["N", 0.3333, 0.5, 0.4922], ["N", 0.5, 0.8333, 0.4922], ["N", 0.5, 0.3333, 0.4922], ["N", 0.6667, 0.6667, 0.4922], ["N", 0.8333, 1.0, 0.4922], ["N", 0.6667, 0.1667, 0.4922], ["N", 0.8333, 0.5, 0.4922], ["N", 0.0, 0.8333, 0.4922], ["N", 1.0, 0.3333, 0.4922], ["Ga", 0.1667, 0.6667, 0.4489], ["Ga", 0.3333, 1.0, 0.4489], ["Ga", 0.1667, 0.1667, 0.4489], ["Ga", 0.3333, 0.5, 0.4489], ["Ga", 0.5, 0.8333, 0.4489], ["Ga", 0.5, 0.3333, 0.4489], ["Ga", 0.6667, 0.6667, 0.4489], ["Ga", 0.8333, 1.0, 0.4489], ["Ga", 0.6667, 0.1667, 0.4489], ["Ga", 0.8333, 0.5, 0.4489], ["Ga", 0.0, 0.8333, 0.4489], ["Ga", 1.0, 0.3333, 0.4489], ["N", 0.0, 0.5, 0.4347], ["N", 0.1667, 0.8333, 0.4347], ["N", 0.0, 0.0, 0.4347], ["N", 0.1667, 0.3333, 0.4347], ["N", 0.3333, 0.6667, 0.4347], ["N", 0.3333, 0.1667, 0.4347], ["N", 0.5, 0.5, 0.4347], ["N", 0.6667, 0.8333, 0.4347], ["N", 0.5, 0.0, 0.4347], ["N", 0.6667, 0.3333, 0.4347], ["N", 0.8333, 0.6667, 0.4347], ["N", 0.8333, 0.1667, 0.4347], ["Ga", 0.0, 0.5, 0.3913], ["Ga", 0.1667, 0.8333, 0.3913], ["Ga", 0.0, 0.0, 0.3913], ["Ga", 0.1667, 0.3333, 0.3913], ["Ga", 0.3333, 0.6667, 0.3913], ["Ga", 0.3333, 0.1667, 0.3913], ["Ga", 0.5, 0.5, 0.3913], ["Ga", 0.6667, 0.8333, 0.3913], ["Ga", 0.5, 0.0, 0.3913], ["Ga", 0.6667, 0.3333, 0.3913], ["Ga", 0.8333, 0.6667, 0.3913], ["Ga", 0.8333, 0.1667, 0.3913], ["N", 0.1667, 0.6667, 0.3772], ["N", 0.3333, 1.0, 0.3772], ["N", 0.1667, 0.1667, 0.3772], ["N", 0.3333, 0.5, 0.3772], ["N", 0.5, 0.8333, 0.3772], ["N", 0.5, 0.3333, 0.3772], ["N", 0.6667, 0.6667, 0.3772], ["N", 0.8333, 1.0, 0.3772], ["N", 0.6667, 0.1667, 0.3772], ["N", 0.8333, 0.5, 0.3772], ["N", 0.0, 0.8333, 0.3772], ["N", 1.0, 0.3333, 0.3772], ["H", 0.3333, 1.0, 0.3546], ["H", 0.1667, 0.1667, 0.3546], ["H", 0.3333, 0.5, 0.3546], ["H", 0.5, 0.8333, 0.3546], ["H", 0.6667, 0.6667, 0.3546], ["H", 0.6667, 0.1667, 0.3546], ["H", 0.8333, 0.5, 0.3546], ["H", 0.0, 0.8333, 0.3546], ["H", 1.0, 0.3333, 0.3546], ["Ga", 0.0192, 0.5095, 0.9993], ["Ga", 0.1665, 0.8342, 0.9976], ["Ga", 0.0016, 0.0049, 0.9997], ["Ga", 0.1589, 0.3372, 0.9981], ["Ga", 0.3133, 0.6553, 0.9978], ["Ga", 0.3343, 0.1696, 0.0069], ["Ga", 0.4978, 0.5042, 0.9977], ["Ga", 0.6648, 0.8318, 0.0011], ["Ga", 0.496, 0.9946, 0.9995], ["Ga", 0.6719, 0.3363, 0.0001], ["Ga", 0.836, 0.6697, 0.0021], ["Ga", 0.8297, 0.1683, 0.0007], ["N", 0.1696, 0.6804, 0.0169], ["N", 0.3311, 0.0009, 0.0137], ["N", 0.1674, 0.1698, 0.0146], ["N", 0.3321, 0.4969, 0.0132], ["N", 0.4933, 0.8238, 0.0132], ["N", 0.5031, 0.3394, 0.0129], ["N", 0.6647, 0.6654, 0.014], ["N", 0.8338, 0.0005, 0.0143], ["N", 0.6595, 0.165, 0.0146], ["N", 0.8426, 0.5037, 0.0133], ["N", 0.0025, 0.8392, 0.0137], ["N", 0.9942, 0.3315, 0.015], ["Ga", 0.1673, 0.6686, 0.0583], ["Ga", 0.3324, 0.9975, 0.0576], ["Ga", 0.1651, 0.1672, 0.0579], ["Ga", 0.3331, 0.4998, 0.0566], ["Ga", 0.4979, 0.8307, 0.0567], ["Ga", 0.5021, 0.3362, 0.0576], ["Ga", 0.6659, 0.6665, 0.0574], ["Ga", 0.8337, 0.0003, 0.0575], ["Ga", 0.6655, 0.1661, 0.0574], ["Ga", 0.8362, 0.5006, 0.0569], ["Ga", 0.0016, 0.8346, 0.057], ["Ga", 0.9992, 0.3332, 0.0575], ["N", 0.0, 0.5, 0.0717], ["N", 0.1667, 0.8333, 0.0717], ["N", 0.0, 0.0, 0.0717], ["N", 0.1667, 0.3333, 0.0717], ["N", 0.3333, 0.6667, 0.0717], ["N", 0.3333, 0.1667, 0.0717], ["N", 0.5, 0.5, 0.0717], ["N", 0.6667, 0.8333, 0.0717], ["N", 0.5, 0.0, 0.0717], ["N", 0.6667, 0.3333, 0.0717], ["N", 0.8333, 0.6667, 0.0717], ["N", 0.8333, 0.1667, 0.0717], ["Ga", 0.0, 0.5, 0.115], ["Ga", 0.1667, 0.8333, 0.115], ["Ga", 0.0, 0.0, 0.115], ["Ga", 0.1667, 0.3333, 0.115], ["Ga", 0.3333, 0.6667, 0.115], ["Ga", 0.3333, 0.1667, 0.115], ["Ga", 0.5, 0.5, 0.115], ["Ga", 0.6667, 0.8333, 0.115], ["Ga", 0.5, 0.0, 0.115], ["Ga", 0.6667, 0.3333, 0.115], ["Ga", 0.8333, 0.6667, 0.115], ["Ga", 0.8333, 0.1667, 0.115], ["N", 0.1667, 0.6667, 0.1292], ["N", 0.3333, 1.0, 0.1292], ["N", 0.1667, 0.1667, 0.1292], ["N", 0.3333, 0.5, 0.1292], ["N", 0.5, 0.8333, 0.1292], ["N", 0.5, 0.3333, 0.1292], ["N", 0.6667, 0.6667, 0.1292], ["N", 0.8333, 1.0, 0.1292], ["N", 0.6667, 0.1667, 0.1292], ["N", 0.8333, 0.5, 0.1292], ["N", 0.0, 0.8333, 0.1292], ["N", 1.0, 0.3333, 0.1292], ["Ga", 0.1667, 0.6667, 0.1726], ["Ga", 0.3333, 1.0, 0.1726], ["Ga", 0.1667, 0.1667, 0.1726], ["Ga", 0.3333, 0.5, 0.1726], ["Ga", 0.5, 0.8333, 0.1726], ["Ga", 0.5, 0.3333, 0.1726], ["Ga", 0.6667, 0.6667, 0.1726], ["Ga", 0.8333, 1.0, 0.1726], ["Ga", 0.6667, 0.1667, 0.1726], ["Ga", 0.8333, 0.5, 0.1726], ["Ga", 0.0, 0.8333, 0.1726], ["Ga", 1.0, 0.3333, 0.1726], ["N", 0.0, 0.5, 0.1868], ["N", 0.1667, 0.8333, 0.1868], ["N", 0.0, 0.0, 0.1868], ["N", 0.1667, 0.3333, 0.1868], ["N", 0.3333, 0.6667, 0.1868], ["N", 0.3333, 0.1667, 0.1868], ["N", 0.5, 0.5, 0.1868], ["N", 0.6667, 0.8333, 0.1868], ["N", 0.5, 0.0, 0.1868], ["N", 0.6667, 0.3333, 0.1868], ["N", 0.8333, 0.6667, 0.1868], ["N", 0.8333, 0.1667, 0.1868], ["Ga", 0.0, 0.5, 0.2301], ["Ga", 0.1667, 0.8333, 0.2301], ["Ga", 0.0, 0.0, 0.2301], ["Ga", 0.1667, 0.3333, 0.2301], ["Ga", 0.3333, 0.6667, 0.2301], ["Ga", 0.3333, 0.1667, 0.2301], ["Ga", 0.5, 0.5, 0.2301], ["Ga", 0.6667, 0.8333, 0.2301], ["Ga", 0.5, 0.0, 0.2301], ["Ga", 0.6667, 0.3333, 0.2301], ["Ga", 0.8333, 0.6667, 0.2301], ["Ga", 0.8333, 0.1667, 0.2301], ["N", 0.1667, 0.6667, 0.2443], ["N", 0.3333, 1.0, 0.2443], ["N", 0.1667, 0.1667, 0.2443], ["N", 0.3333, 0.5, 0.2443], ["N", 0.5, 0.8333, 0.2443], ["N", 0.5, 0.3333, 0.2443], ["N", 0.6667, 0.6667, 0.2443], ["N", 0.8333, 1.0, 0.2443], ["N", 0.6667, 0.1667, 0.2443], ["N", 0.8333, 0.5, 0.2443], ["N", 0.0, 0.8333, 0.2443], ["N", 1.0, 0.3333, 0.2443], ["H", 0.3333, 1.0, 0.2669], ["H", 0.1667, 0.1667, 0.2669], ["H", 0.3333, 0.5, 0.2669], ["H", 0.5, 0.8333, 0.2669], ["H", 0.6667, 0.6667, 0.2669], ["H", 0.6667, 0.1667, 0.2669], ["H", 0.8333, 0.5, 0.2669], ["H", 0.0, 0.8333, 0.2669], ["H", 1.0, 0.3333, 0.2669], ["N", 0.3084, 0.5279, 0.7997], ["O", 0.1012, 0.2491, 0.9623], ["O", 0.0708, 0.9224, 0.8968], ["Hf", 0.7668, 0.5504, 0.8696], ["Hf", 0.4405, 0.5845, 0.9167], ["B", 0.0586, 0.5723, 0.8446], ["B", 0.6884, 0.0641, 0.8904], ["O", 0.6847, 0.3635, 0.9598], ["N", 0.8323, 0.0584, 0.7584], ["O", 0.6991, 0.2842, 0.7432], ["Hf", 0.4009, 0.6629, 0.7628], ["B", 0.5212, 0.2912, 0.8397], ["O", 0.8878, 0.8007, 0.7129], ["B", 0.8014, 0.3681, 0.8461], ["N", 0.5144, 0.5163, 0.6661], ["O", 0.1727, 0.8143, 0.6604], ["O", 0.3007, 0.9275, 0.8772], ["Hf", 0.3429, 0.9552, 0.7446], ["B", 0.7856, 0.5416, 0.7221], ["N", 0.6515, 0.5064, 0.7184], ["O", 0.7795, 0.6316, 0.8234], ["O", 0.7138, 0.4018, 0.905], ["N", 0.1024, 0.5047, 0.7755], ["N", 0.8255, 0.1749, 0.8957], ["N", 0.6623, 0.35, 0.8475], ["Hf", 0.8982, 0.434, 0.7594], ["O", 0.4499, 0.9415, 0.9617], ["O", 0.1332, 0.1304, 0.8319], ["O", 0.8284, 0.6859, 0.9616], ["O", 0.341, 0.3357, 0.7063], ["O", 0.169, 0.9208, 0.7137], ["O", 0.162, 0.1747, 0.9187], ["B", 0.752, 0.0106, 0.7316], ["O", 0.6244, 0.999, 0.8214], ["B", 0.3906, 0.3975, 0.861], ["B", 0.7852, 0.3569, 0.6726], ["N", 0.1719, 0.9331, 0.7711], ["O", 0.0236, 0.0067, 0.957], ["Hf", 0.5442, 0.8777, 0.6913], ["Hf", 0.3489, 0.5219, 0.6878], ["N", 0.9144, 0.5077, 0.8549], ["N", 0.2629, 0.4963, 0.7342], ["B", 0.946, 0.2056, 0.8792], ["Hf", 0.2495, 0.0924, 0.892], ["O", 0.9483, 0.1078, 0.861], ["B", 0.0496, 0.0543, 0.6852], ["N", 0.3255, 0.431, 0.8839], ["O", 0.5099, 0.5235, 0.9553], ["O", 0.8663, 0.6605, 0.9076], ["B", 0.1923, 0.399, 0.8946], ["Hf", 0.3309, 0.9964, 0.6801], ["B", 0.7282, 0.0007, 0.9563], ["O", 0.9758, 0.4183, 0.935], ["N", 0.9287, 0.4341, 0.6636], ["O", 0.5944, 0.0748, 0.9096], ["O", 0.1631, 0.377, 0.6647], ["Hf", 0.4019, 0.9241, 0.9206], ["N", 0.9205, 0.577, 0.7238], ["N", 0.7771, 0.1355, 0.9601], ["O", 0.6541, 0.8185, 0.6612], ["Hf", 0.0137, 0.9406, 0.7454], ["Hf", 0.6422, 0.0372, 0.7785], ["O", 0.7532, 0.258, 0.6948], ["O", 0.3474, 0.2532, 0.7629], ["B", 0.1276, 0.4595, 0.7464], ["N", 0.4861, 0.1578, 0.714], ["O", 0.4516, 0.4783, 0.8363], ["O", 0.2444, 0.9499, 0.8268], ["Hf", 0.2408, 0.1083, 0.7986], ["O", 0.6969, 0.8377, 0.8354], ["B", 0.0986, 0.1481, 0.9452], ["Hf", 0.692, 0.527, 0.9349], ["Hf", 0.999, 0.8242, 0.9337], ["B", 0.2321, 0.8621, 0.8515], ["O", 0.8395, 0.2686, 0.8405], ["O", 0.8646, 0.1346, 0.6606], ["O", 0.4962, 0.99, 0.6606], ["N", 0.3277, 0.7968, 0.7709], ["O", 0.5296, 0.5681, 0.7882], ["O", 0.8691, 0.8182, 0.7742], ["Hf", 0.9719, 0.2937, 0.6865], ["Hf", 0.6939, 0.707, 0.6924], ["O", 0.4263, 0.7518, 0.9146], ["Hf", 0.5082, 0.3414, 0.6888], ["O", 0.4169, 0.283, 0.8628], ["O", 0.3714, 0.1764, 0.66], ["O", 0.687, 0.8697, 0.9588], ["N", 0.0423, 0.9723, 0.6631], ["B", 0.1138, 0.4743, 0.9424], ["N", 0.0041, 0.3537, 0.7323], ["N", 0.162, 0.5358, 0.9705], ["O", 0.2113, 0.4725, 0.922], ["O", 0.8334, 0.6759, 0.6626], ["O", 0.9537, 0.617, 0.792], ["O", 0.1011, 0.4899, 0.8292], ["O", 0.067, 0.3319, 0.882], ["O", 0.5953, 0.8255, 0.7751], ["B", 0.8193, 0.5728, 0.801], ["O", 0.1438, 0.8139, 0.9565], ["O", 0.3619, 0.6808, 0.6637], ["O", 0.4892, 0.0953, 0.7743], ["N", 0.6352, 0.0418, 0.7267], ["O", 0.364, 0.8598, 0.708], ["O", 0.6715, 0.3586, 0.6599], ["O", 0.6399, 0.9532, 0.872], ["B", 0.4229, 0.5189, 0.8098], ["O", 0.4606, 0.251, 0.8122], ["Hf", 0.7791, 0.2814, 0.9271], ["B", 0.8592, 0.2255, 0.8139], ["B", 0.9491, 0.1134, 0.7783], ["Hf", 0.1621, 0.7709, 0.797], ["O", 0.7248, 0.463, 0.7837], ["B", 0.6562, 0.9323, 0.8427], ["Hf", 0.199, 0.2775, 0.7384], ["O", 0.6058, 0.5788, 0.8992], ["O", 0.7979, 0.2505, 0.7897], ["Hf", 0.5476, 0.2981, 0.7665], ["O", 0.5053, 0.6882, 0.7131], ["O", 0.3491, 0.0791, 0.9243], ["N", 0.1533, 0.72, 0.8433], ["O", 0.7359, 0.9087, 0.712], ["B", 0.0109, 0.1329, 0.8338], ["B", 0.1695, 0.5039, 0.8029], ["N", 0.0584, 0.1209, 0.7106], ["Hf", 0.7048, 0.7516, 0.7983], ["B", 0.6381, 0.1799, 0.7191], ["N", 0.9373, 0.1543, 0.8091], ["N", 0.083, 0.1242, 0.7718], ["Hf", 0.0053, 0.7469, 0.6889]]}, "definitions": "The barrier for holes is the channel's valence edge less the insulator's, and that for electrons is the insulator's conduction edge less the channel's. By our own rule, the glass's valence edge passes over one filled level for every 20 anions, which in oxides usually puts it 0.2 to 0.7 eV under the highest, and with nitrogen can put it further. Its conduction edge passes over up to as many empty levels that are spread over fewer than ten atoms.", "run_times": ["r²SCAN and HSE06 on the channel's crystal (4 atoms): 11 s on 16 vCPUs (Intel Xeon).", "melt, quench and vibrations of the glass with PET-MAD, 6 runs (116 atoms): 1,076 to 1,955 s each on 4 vCPUs (Intel Xeon).", "r²SCAN relaxation of the glass in the DFT code, 6 runs (116 atoms): 226 to 968 s each on 16 vCPUs (AMD EPYC, Intel Xeon).", "levels of the glass in the DFT code, once with HSE06 and twice with dielectric-dependent PBE0, 6 runs (116 atoms): 600 to 938 s each on 16 vCPUs (Intel Xeon).", "melt and quench of the insulator on the channel with PET-MAD, 10 runs (297 atoms): 911 to 1,652 s each on 16 vCPUs (Intel Xeon).", "r²SCAN relaxation of the stack in the DFT code, 10 runs (387 atoms): 538 to 1,316 s each on 16 vCPUs (AMD EPYC, Intel Xeon)."]}